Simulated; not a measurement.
{"formula": "Cs2Ni(NO3)4", "space_group": "P-1", "property": "orbital make-up of the electronic states", "method": {"name": "r²SCAN+U (U = 2.4 eV on Ni), with Löwdin's projections of the states", "program": "our DFT code", "known_error": "In our tests on eleven compounds of Cr to Ni, VASP's U, which acts on other orbitals than our DFT code's, gave the d states 1 to 9 points more of the valence edge, in one made the lowest empty state another band's, and moved the d states' centre up by up to 0.4 eV and the anion's p down by up to 0.6 in the five where those were compared, while another choice of orbitals often changes a share by 10 to 60% of itself."}, "notes": ["Our DFT code projects the states on free atoms' orbitals, made orthogonal by Löwdin's method, and our own script averages over energy, so counts and shares are approximate.", "A shell's centre is the mean energy of the middle 80% of its filled states, over all its element's atoms, and its marks are the means around their 10% and 90% points. Its count includes its share of the bonds, so a formally empty shell has one too.", "What a shell has below the lowest energy that is counted, as in the 2s bands of N, O and F, is left out, so its count can be short.", "Energies are from the valence-band top, and states are counted down to −12 eV, or −17 for Cs 5p. A shell may have gaps between its marks, so its centre is a mean and needn't be a level. Weight in a distant band can pull a mark far out, and the centre too.", "The U lowers the filled states of the shell that it acts on and raises the empty ones, so these figures depend on its size.", "The shares of the highest filled and the lowest empty state are means over any states that are degenerate with them. Those within 0.3 eV can differ, since a flatter band nearby can outweigh that state.", "The rest of the states lies in shells that aren't named, such as most elements' outer s, or in no orbital, as between the atoms. Most metals' empty p shells aren't projected on, so their neighbours' counts and shares take in part of that weight.", "The empty d shell of Cs isn't projected on, so the other atoms' shares take in part of that weight.", "These states are calculated without spin–orbit coupling, which would split Cs 5p.", "The remaining notes are on the crystal's structure and ground state.", "In our tests on oxides of divalent Mn or Ni, the gap in r²SCAN with a U was mostly too narrow, by up to 1.8 eV.", "r²SCAN+U can choose the wrong magnetic order, or give one to a crystal that really has none."], "caution": "The crystal's structure or ground state is in some doubt; see the notes after the results.", "values": {"filled_shells": {"Cs 5p": {"electrons_per_atom": 6.0, "centre_eV": -6.1, "lower_mark_eV": -6.5, "upper_mark_eV": -5.7}, "Ni 3d": {"electrons_per_atom": 8.2, "centre_eV": -2.72, "lower_mark_eV": -4.9, "upper_mark_eV": -1.1}, "N 2p": {"electrons_per_atom": 1.8, "centre_eV": -8.08, "lower_mark_eV": -8.6, "upper_mark_eV": -7.3}, "O 2p": {"electrons_per_atom": 4.5, "centre_eV": -3.51, "lower_mark_eV": -8.6, "upper_mark_eV": -0.8}}, "shares_within_0.3_eV_of_the_valence_band_top_percent": {"O 2p": 91, "Ni 3d": 8, "the rest": 1}, "shares_within_0.3_eV_of_the_conduction_band_bottom_percent": {"O 2p": 56, "N 2p": 38, "Ni 3d": 1, "the rest": 5}, "shares_of_the_highest_filled_state_percent": {"O 2p": 91, "Ni 3d": 8, "the rest": 1}, "shares_of_the_lowest_empty_state_percent": {"O 2p": 56, "N 2p": 38, "the rest": 6}, "other_spins_edge_below_the_valence_band_top_eV": 0.27, "other_spins_edge_above_the_conduction_band_bottom_eV": 0.01, "top_and_bottom_have_opposite_spins": false}, "structure": {"cell": {"a": 6.262, "b": 7.762, "c": 13.317, "alpha": 88.46, "beta": 78.64, "gamma": 72.3}, "sites": [["Cs", "2i", 0.159, 0.2208, 0.0966], ["Cs", "2i", 0.3502, 0.2973, 0.4208], ["Ni", "2i", 0.4392, 0.7645, 0.2356], ["N", "2i", 0.0053, 0.8731, 0.3766], ["N", "2i", 0.242, 0.4661, 0.7052], ["N", "2i", 0.3068, 0.6525, 0.0935], ["N", "2i", 0.3157, 0.9609, 0.8102], ["O", "2i", 0.0708, 0.7129, 0.4007], ["O", "2i", 0.0946, 0.5854, 0.6749], ["O", "2i", 0.129, 0.9302, 0.3024], ["O", "2i", 0.1755, 0.0188, 0.5785], ["O", "2i", 0.1809, 0.0669, 0.878], ["O", "2i", 0.2295, 0.4242, 0.7982], ["O", "2i", 0.2452, 0.5998, 0.0221], ["O", "2i", 0.3088, 0.8061, 0.7962], ["O", "2i", 0.3052, 0.5753, 0.1784], ["O", "2i", 0.3803, 0.7904, 0.0871], ["O", "2i", 0.4256, 0.3752, 0.6442], ["O", "2i", 0.476, 0.0086, 0.7505]], "relaxed_in": "r²SCAN+U (U = 2.4 eV on Ni)", "starting_structure": "a calculated one from the Materials Project"}, "ground_state": {"method": "r²SCAN+U", "program": "our DFT code", "energy_above_hull_meV_per_atom": 0, "magnetic_order": "ferromagnetic", "kind_of_order_is_decided_in_this_method": false}, "notes_on_the_results": {"notes": ["The highest energy at which Cs 5p holds most of the states is −5.81 eV, and the next band begins 1.10 eV above that.", "The remaining notes are on the crystal's structure and ground state.", "The magnetic order is undecided, since the lowest states are too close to rank with confidence."]}, "run_times": {"this_property": ["Our DFT code, r²SCAN+U single point with density of states (38 atoms, 60 k-points, 400-point k-mesh for the density of states, spin-polarised): 6.3 min on 16 vCPUs (AMD EPYC)."]}}